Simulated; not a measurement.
{"material": "amorphous SiO₂/largely crystalline HfO₂ with an oxide layer of 75% Gd and 25% Ra", "family": "dipole layers between amorphous silica and largely crystalline hafnia", "design": {"dopant": "Gd", "codopant": "Ra", "share": 25}, "added_cations_1e14_per_cm2": {"Gd": 5.44, "Ra": 1.81}, "method": "Learned potentials made this structure. NEP89 quenched the two films, and PET-MAD relaxed them, and then, with every mass set to 25 u, melted the middle of the stack at 5000 K, held it at 3200 K for 4.5 ps, cooled it to 1400 K in 9 ps and then to 100 K, and relaxed it. r²SCAN in VASP at 420 eV (PAW, Γ point, dipole correction) then relaxed it for up to 12 steps, towards 0.12 eV/Å. Atoms tagged 0 stayed where the potentials put them, and those tagged 2 moved as one body. A threshold shift is the vacuum step of a blank, which is the same stack with a layer of HfO₂, less this stack's. The learned potential is poor for open 4f shells, so it melted Y in place of Gd, and only the DFT relaxation tells the two apart. There Gd is trivalent, with its 4f electrons held in the core, so their levels are left out of the gap. Our DFT code has no PAW file of Eu, Gd or Yb with 4f in the core, so VASP calculated these cells. The undoped ones are our DFT code's.", "check_against_measurements": "This method missed its check: for six elements, differences between mean shifts were 0.32 V off, where 0.25 was allowed and predicting no change gives 0.44. That supports a large change's direction, and not its size. The other quantities are unchecked. Measured with Gd alone, in other stacks: about −0.35 V from a cap of unknown dose, though +0.11 V without the gate's silicon overlayer (Caraveo-Frescas et al., Applied Physics Letters, 2012). No measured shift was compared for Ra.", "limits": "There is no silicon channel, gate metal or fixed charge, and the layer was put at the interface by hand. The potentials have no explicit long-range electrostatics. PET-MAD's energies favour large dipoles more than r²SCAN's do, so it probably exaggerates differences between layers. The slab's free faces can set its gap. The melt's height is fixed by an assumed volume for each oxide, which the added thickness mostly repeats.", "note": "This is one small glass. Its step scatters from glass to glass by 0.6 to 1.2 V, depending on the layer, so only the mean of many is a prediction. A state's shares are of its weight inside VASP's PAW spheres, and another division would give other shares.", "zero_of_the_shifts": "The blank only adds HfO₂ to HfO₂, which should shift nothing, yet its vacuum step lies 0.26 ± 0.05 V from that of the stack with no layer, for an unknown cause. So the zero of these shifts is unsure by about that much, and those from the blank were mostly more negative than the measured ones.", "threshold_shift_of_all_cells_V": {"mean": -0.665, "standard_error": 0.073, "cells": 128, "mean_from_the_stack_with_no_layer": -0.4}, "r2SCAN": {"vacuum_step_hafnia_less_silica_eV": -0.113, "slab_gap_eV": 3.769, "highest_filled_state_shares": {"Si": 0.0, "O": 0.88, "Hf": 0.04, "Ra": 0.01, "Gd": 0.07}, "lowest_empty_state_shares": {"Si": 0.38, "O": 0.49, "Hf": 0.01, "Ra": 0.01, "Gd": 0.12}, "threshold_shift_V": -1.728, "largest_force_left_eV_per_angstrom": 0.287, "dopants": {"Gd": {"effective_coordination_number": 4.91, "oxygen_bond_angstrom": 2.253, "share_of_its_oxygens_on_Si": 0.54, "share_of_its_oxygens_on_Hf": 0.38}, "Ra": {"effective_coordination_number": 6.5, "oxygen_bond_angstrom": 2.803, "share_of_its_oxygens_on_Si": 0.43, "share_of_its_oxygens_on_Hf": 0.57}}, "Si_O_Si_bridges": 43, "oxygens_on_one_Si": 10, "O_O_bonds": 0}, "structure_from_the_learned_potentials": {"cell_angstrom": [10.5, 10.5, 30.0], "elements": "Si O O O O Si Si O O O Si O Si O O Si Si O Si Si O O O O O O O Si O O Si O O O O O O O Si O Si Si O O Si O Si O O O O Si O O O O Si O O O Si O O Si O O Si O O Si Si Si O O O O Hf O O Hf Hf O O O O O Hf O O O O O Hf O O O Hf O O O O O O Hf O O Hf Hf Hf O O O O O Hf O O Hf Hf Hf O O Hf O O Hf O O O O Hf Hf O O Hf O Hf O Hf Hf O Hf Hf O O Ra Gd O O O Ra Gd Gd O O Gd O Gd O O O Gd O", "tags": "1111101001001000110101010100110100111100100110101001001000011110010110111121112112111211121211222122111121221212211111122222212121221122221222221111111111111111111", "positions_angstrom": [[1.494, 8.402, 15.68], [6.482, 8.1, 12.554], [1.475, 7.563, 11.619], [7.204, 9.597, 14.696], [9.543, 3.362, 10.693], [1.683, 9.349, 6.144], [9.156, 7.034, 9.779], [3.358, 4.165, 8.74], [4.925, 0.256, 5.902], [9.09, 8.532, 10.547], [9.61, 0.079, 6.328], [5.833, 0.377, 8.368], [3.189, 1.996, 11.746], [0.012, 7.313, 9.02], [5.95, 8.423, 5.572], [5.747, 9.278, 8.638], [8.476, 2.151, 10.245], [2.38, 3.361, 12.013], [7.364, 8.308, 6.416], [6.146, 1.593, 12.211], [2.105, 6.207, 7.987], [0.478, 4.901, 12.572], [8.967, 1.576, 6.15], [5.559, 3.104, 18.73], [4.511, 8.769, 7.693], [5.643, 8.786, 10.135], [7.072, 8.589, 8.0], [4.584, 9.181, 6.099], [9.116, 0.718, 10.7], [0.144, 1.014, 14.217], [1.116, 0.447, 8.449], [4.666, 2.266, 12.359], [8.209, 4.13, 6.84], [3.106, 8.949, 5.421], [8.439, 7.351, 13.98], [0.553, 7.177, 15.039], [7.006, 2.204, 10.938], [5.711, 0.022, 12.03], [8.014, 2.541, 7.072], [8.266, 6.064, 8.741], [7.002, 8.072, 14.099], [0.682, 6.831, 7.616], [0.907, 7.991, 6.537], [2.31, 0.806, 12.496], [5.422, 8.964, 11.723], [1.533, 2.036, 8.434], [10.056, 9.903, 10.77], [8.243, 2.182, 8.644], [2.066, 4.077, 14.591], [2.145, 10.183, 7.456], [6.48, 2.259, 6.664], [1.114, 0.058, 13.356], [10.131, 0.107, 7.886], [10.202, 5.732, 6.96], [0.045, 9.711, 12.347], [7.892, 6.78, 6.247], [8.597, 5.654, 7.191], [3.987, 2.076, 7.474], [8.492, 9.428, 6.009], [9.435, 6.005, 11.031], [2.057, 4.527, 13.077], [3.519, 6.399, 10.316], [1.238, 4.92, 10.038], [5.31, 1.259, 7.106], [0.48, 10.253, 5.45], [3.378, 1.851, 10.128], [3.064, 2.584, 8.672], [0.92, 10.247, 9.927], [3.965, 8.336, 12.074], [2.675, 5.5, 9.307], [2.976, 7.088, 11.73], [10.463, 4.677, 11.001], [7.208, 1.453, 16.379], [2.785, 7.462, 16.052], [2.067, 9.334, 22.765], [6.708, 8.526, 17.612], [7.503, 9.53, 19.151], [5.448, 5.849, 18.845], [9.065, 9.334, 22.764], [3.655, 9.628, 19.155], [2.081, 6.909, 20.442], [3.817, 9.008, 24.578], [2.037, 0.418, 18.873], [1.77, 9.44, 14.371], [0.332, 0.218, 20.852], [2.062, 1.362, 22.564], [0.298, 4.271, 19.121], [0.374, 5.525, 20.861], [3.806, 5.502, 20.893], [5.566, 4.083, 22.764], [3.865, 2.795, 20.583], [9.067, 4.086, 22.767], [5.626, 6.807, 20.558], [4.343, 1.477, 16.15], [3.815, 1.316, 24.518], [0.315, 6.568, 24.529], [3.817, 10.447, 23.047], [7.221, 4.579, 17.12], [7.316, 6.566, 24.523], [2.067, 4.086, 22.762], [0.318, 8.046, 20.713], [7.354, 0.219, 20.901], [3.803, 0.289, 20.899], [5.59, 1.63, 20.41], [0.318, 3.756, 24.577], [4.066, 8.054, 20.38], [5.566, 7.862, 24.154], [0.315, 10.449, 23.048], [7.43, 4.226, 19.09], [7.314, 3.757, 24.579], [7.299, 2.716, 20.578], [0.315, 9.01, 24.577], [9.064, 1.363, 22.567], [4.14, 9.125, 17.331], [3.814, 4.322, 19.124], [7.281, 5.45, 20.887], [2.098, 3.118, 18.802], [9.1, 1.644, 20.414], [9.116, 6.932, 20.491], [9.065, 7.863, 24.155], [9.067, 6.614, 22.57], [3.817, 6.566, 24.526], [5.565, 2.611, 24.153], [5.563, 1.362, 22.568], [0.315, 1.316, 24.52], [2.082, 1.728, 20.462], [7.314, 9.008, 24.578], [0.347, 2.772, 20.654], [5.564, 6.61, 22.57], [9.107, 3.07, 18.886], [9.066, 2.611, 24.153], [2.065, 7.864, 24.158], [9.188, 8.264, 18.838], [7.257, 8.02, 20.492], [0.316, 5.201, 23.055], [5.567, 9.333, 22.762], [3.817, 5.2, 23.053], [7.316, 1.315, 24.525], [0.344, 9.465, 19.142], [7.316, 5.198, 23.052], [2.064, 6.614, 22.573], [2.066, 2.611, 24.15], [7.317, 10.449, 23.051], [3.816, 3.757, 24.578], [2.126, 5.663, 18.849], [8.756, 6.647, 16.612], [8.402, 0.911, 14.746], [6.01, 7.312, 15.122], [9.126, 0.294, 18.86], [3.974, 4.709, 16.988], [1.84, 1.665, 16.413], [1.977, 5.426, 16.315], [10.332, 7.263, 12.954], [0.256, 4.554, 17.128], [9.064, 5.598, 19.026], [4.9, 7.078, 16.938], [2.99, 5.852, 12.836], [5.711, 10.325, 16.422], [0.723, 9.251, 16.832], [5.637, 0.185, 18.918], [2.048, 8.36, 19.013], [5.704, 3.144, 16.465], [7.045, 1.888, 13.492]]}, "structure_after_r2SCAN": {"cell_angstrom": [10.5, 10.5, 30.0], "elements": "Si O O O O Si Si O O O Si O Si O O Si Si O Si Si O O O O O O O Si O O Si O O O O O O O Si O Si Si O O Si O Si O O O O Si O O O O Si O O O Si O O Si O O Si O O Si Si Si O O O O Hf O O Hf Hf O O O O O Hf O O O O O Hf O O O Hf O O O O O O Hf O O Hf Hf Hf O O O O O Hf O O Hf Hf Hf O O Hf O O Hf O O O O Hf Hf O O Hf O Hf O Hf Hf O Hf Hf O O Ra Gd O O O Ra Gd Gd O O Gd O Gd O O O Gd O", "tags": "1111101001001000110101010100110100111100100110101001001000011110010110111121112112111211121211222122111121221212211111122222212121221122221222221111111111111111111", "positions_angstrom": [[1.865, 8.359, 15.634], [6.723, 8.146, 12.484], [1.636, 7.704, 11.431], [7.467, 9.699, 14.547], [9.541, 3.407, 10.67], [1.683, 9.349, 6.144], [9.156, 7.055, 9.794], [3.358, 4.165, 8.74], [4.925, 0.256, 5.902], [9.062, 8.597, 10.449], [9.61, 0.079, 6.328], [5.833, 0.377, 8.368], [3.246, 1.973, 11.7], [0.012, 7.313, 9.02], [5.95, 8.423, 5.572], [5.747, 9.278, 8.638], [8.486, 2.183, 10.243], [2.428, 3.343, 11.936], [7.364, 8.308, 6.416], [6.187, 1.615, 12.216], [2.105, 6.207, 7.987], [0.52, 4.859, 12.578], [8.967, 1.576, 6.15], [6.027, 3.107, 18.699], [4.511, 8.769, 7.693], [5.674, 8.792, 10.132], [7.072, 8.589, 8.0], [4.584, 9.181, 6.099], [9.135, 0.764, 10.72], [0.436, 1.009, 14.222], [1.116, 0.447, 8.449], [4.702, 2.265, 12.334], [8.209, 4.13, 6.84], [3.106, 8.949, 5.421], [8.802, 7.513, 13.886], [0.916, 7.054, 15.168], [7.017, 2.23, 10.925], [5.791, 0.032, 12.031], [8.014, 2.541, 7.072], [8.266, 6.064, 8.741], [7.333, 8.151, 14.005], [0.682, 6.831, 7.616], [0.907, 7.991, 6.537], [2.417, 0.74, 12.396], [5.568, 8.959, 11.735], [1.533, 2.036, 8.434], [10.046, 9.917, 10.75], [8.243, 2.182, 8.644], [2.286, 4.054, 14.526], [2.145, 10.183, 7.456], [6.48, 2.259, 6.664], [1.244, 0.004, 13.276], [10.131, 0.107, 7.886], [10.202, 5.732, 6.96], [0.069, 9.75, 12.312], [7.892, 6.78, 6.247], [8.597, 5.654, 7.191], [3.987, 2.076, 7.474], [8.492, 9.428, 6.009], [9.485, 6.059, 11.052], [2.12, 4.496, 13.023], [3.611, 6.37, 10.264], [1.247, 4.946, 10.049], [5.31, 1.259, 7.106], [0.48, 10.253, 5.45], [3.429, 1.821, 10.086], [3.064, 2.584, 8.672], [0.917, 10.264, 9.917], [4.157, 8.253, 12.121], [2.675, 5.5, 9.307], [3.088, 7.123, 11.644], [10.464, 4.714, 11.012], [7.648, 1.463, 16.346], [3.246, 7.523, 15.881], [2.581, 9.397, 22.712], [7.203, 8.547, 17.571], [7.991, 9.547, 19.108], [5.957, 5.811, 18.839], [9.579, 9.397, 22.71], [4.127, 9.646, 19.145], [2.564, 6.917, 20.402], [4.331, 9.07, 24.525], [2.517, 0.432, 18.86], [1.83, 9.218, 14.134], [0.831, 0.246, 20.833], [2.576, 1.424, 22.51], [0.756, 4.262, 19.108], [0.883, 5.556, 20.82], [4.303, 5.528, 20.856], [6.08, 4.145, 22.71], [4.366, 2.823, 20.559], [9.581, 4.149, 22.714], [6.123, 6.82, 20.519], [4.722, 1.492, 16.214], [4.329, 1.378, 24.465], [0.829, 6.63, 24.475], [4.331, 10.51, 22.994], [7.675, 4.59, 17.106], [7.83, 6.629, 24.47], [2.581, 4.148, 22.709], [0.803, 8.059, 20.689], [7.86, 0.253, 20.855], [4.3, 0.326, 20.862], [6.076, 1.659, 20.362], [0.832, 3.819, 24.524], [4.581, 8.065, 20.316], [6.08, 7.924, 24.1], [0.829, 10.512, 22.995], [7.895, 4.249, 19.059], [7.828, 3.819, 24.526], [7.765, 2.747, 20.544], [0.829, 9.072, 24.524], [9.578, 1.425, 22.514], [4.602, 9.058, 17.36], [4.299, 4.328, 19.111], [7.784, 5.492, 20.856], [2.592, 3.147, 18.819], [9.564, 1.668, 20.381], [9.602, 6.953, 20.438], [9.579, 7.925, 24.101], [9.581, 6.676, 22.516], [4.331, 6.628, 24.472], [6.079, 2.673, 24.1], [6.077, 1.424, 22.514], [0.829, 1.378, 24.467], [2.577, 1.76, 20.418], [7.828, 9.07, 24.525], [0.826, 2.777, 20.602], [6.078, 6.672, 22.517], [9.563, 3.083, 18.885], [9.58, 2.673, 24.1], [2.579, 7.926, 24.104], [9.682, 8.295, 18.834], [7.734, 8.04, 20.428], [0.83, 5.264, 23.001], [6.081, 9.395, 22.708], [4.331, 5.262, 22.999], [7.83, 1.377, 24.471], [0.834, 9.489, 19.162], [7.83, 5.26, 22.999], [2.578, 6.676, 22.52], [2.58, 2.673, 24.096], [7.831, 10.511, 22.997], [4.33, 3.819, 24.524], [2.625, 5.695, 18.8], [9.14, 6.705, 16.588], [8.659, 1.019, 14.58], [6.395, 7.357, 15.042], [9.617, 0.309, 18.85], [4.431, 4.724, 16.96], [2.15, 1.707, 16.422], [2.407, 5.424, 16.297], [10.742, 7.326, 13.07], [0.743, 4.422, 17.125], [9.551, 5.602, 18.999], [5.365, 7.048, 16.925], [2.938, 5.897, 12.762], [6.09, 10.339, 16.394], [1.218, 9.277, 16.788], [6.116, 0.184, 18.898], [2.523, 8.39, 19.021], [6.119, 3.18, 16.392], [7.084, 1.967, 13.483]]}, "run_times": ["melt and quench of 2 cells with the learned potential PET-MAD, 64 runs (163 atoms): 2,218 to 5,334 s each on 4 vCPUs (AMD EPYC, Intel Xeon).", "r²SCAN relaxation in VASP, 128 runs (163 atoms): 1,166 to 4,806 s each on 16 vCPUs (AMD EPYC, Intel Xeon).", "HSE06 single point in VASP, 4 runs (163 atoms): 1,309 to 2,585 s each on 16 vCPUs (AMD EPYC, Intel Xeon)."]}